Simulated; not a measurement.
{"material": "amorphous Zr₆₇Co₃₃", "nominal_atomic_percent": {"Co": 33.0, "Zr": 67.0}, "how_its_cells_were_made": "The learned potential PET-OMat-S 1.0 cooled 6 melts of about 100 atoms (starting temperature 1800 to 2000 K) at 14 to 16 K/ps, with its pressure corrected to DFT's, to 45% of their starting temperature, and then to 300 K in a few ps. VASP, in r²SCAN at one k-point, with collinear spin from a ferromagnetic start, then relaxed each glass's atoms and volume at 0 K. So fast a quench leaves more disorder than a real glass has, and the composition may really crystallise or unmix.", "cell": "Number 1 of 5. One cell's values scatter about the glass's.", "atoms_in_the_cell": {"Co": 32, "Zr": 65}, "structure": {"method": "A learned potential's quench, relaxed in r²SCAN by VASP.", "cubic_cell_side_angstrom": 12.174, "positions_angstrom": {"Co": [[10.2, 2.9, 5.78], [5.93, 4.09, 0.48], [1.17, 3.69, 1.92], [2.23, 10.34, 3.61], [6.12, 7.53, 5.19], [6.68, 11.7, 5.14], [5.93, 11.71, 11.85], [0.08, 1.5, 2.51], [7.11, 6.49, 11.73], [1.09, 10.66, 10.45], [9.48, 3.48, 10.17], [1.61, 1.89, 0.59], [11.8, 7.25, 6.89], [2.29, 5.72, 1.28], [1.74, 7.04, 8.49], [4.54, 8.05, 1.61], [10.08, 2.25, 0.42], [10.96, 6.79, 11.39], [9.23, 9.89, 2.46], [3.44, 1.75, 5.29], [1.19, 1.66, 10.06], [5.8, 4.84, 4.45], [1.58, 10.85, 0.98], [4.63, 11.86, 3.87], [9.36, 5.57, 2.88], [1.4, 4.28, 9.43], [10.65, 10.72, 10.23], [2.96, 12.03, 8.85], [3.83, 7.76, 9.72], [8.4, 1.49, 4.2], [7.5, 1.89, 9.02], [8.6, 5.96, 9.55]], "Zr": [[3.05, 3.42, 11.39], [1.41, 6.3, 11.01], [0.31, 11.96, 8.48], [3.88, 5.05, 8.9], [11.19, 8.17, 3.52], [4.2, 9.83, 5.15], [8.96, 10.66, 4.75], [6.63, 6.02, 2.22], [5.8, 2.95, 7.35], [11.78, 2.7, 7.96], [4.92, 12.16, 7.03], [5.15, 1.36, 9.91], [9.12, 4.88, 0.03], [3.74, 4.34, 5.65], [11.67, 9.12, 0.18], [2.71, 2.2, 7.9], [6.72, 4.19, 10.24], [2.47, 9.78, 7.98], [11.12, 5.61, 9.25], [11.67, 9.85, 6.06], [10.88, 5.41, 5.35], [8.88, 3.96, 7.86], [6.75, 9.41, 6.9], [9.63, 10.66, 7.89], [2.54, 0.86, 2.81], [4.14, 6.93, 3.84], [9.76, 0.55, 2.37], [4.52, 6.3, 11.99], [9.91, 1.08, 9.77], [7.8, 1.56, 11.85], [6.33, 9.06, 12.16], [11.92, 0.24, 12.0], [8.49, 7.3, 4.45], [1.9, 8.25, 2.09], [4.05, 7.4, 7.09], [2.9, 0.11, 11.43], [3.93, 4.08, 2.38], [4.13, 10.57, 1.66], [8.98, 7.75, 1.31], [12.03, 8.68, 9.21], [4.94, 1.63, 0.95], [7.42, 11.19, 9.7], [6.5, 5.75, 6.99], [8.2, 1.03, 6.68], [12.07, 10.97, 3.0], [1.99, 11.91, 5.71], [6.88, 11.98, 2.36], [11.69, 6.04, 1.5], [11.12, 0.69, 5.39], [1.26, 5.16, 7.0], [8.1, 4.09, 4.91], [4.79, 10.23, 9.65], [5.65, 2.02, 4.33], [10.6, 3.41, 2.9], [11.96, 3.45, 11.45], [1.41, 5.61, 3.82], [1.0, 2.8, 4.85], [9.11, 8.36, 10.46], [7.48, 3.04, 2.18], [6.38, 7.37, 9.48], [9.28, 7.45, 7.39], [6.55, 9.14, 3.17], [1.66, 8.22, 5.38], [8.99, 10.88, 0.07], [2.68, 9.03, 11.44]]}}, "density": {"method": "The volume that VASP's r²SCAN gave after the learned potential's quench.", "known_error": "Against 31 measured amorphous metals it was 3% high on average, and its root-mean-square error in a change was 9%.", "g_per_cm3": 7.19}}